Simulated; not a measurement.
{"material": "amorphous Si₀.₈Hf₀.₂O₂ on InAs", "family": "amorphous insulators on silicon, germanium and other cubic channels", "design": {"channel": "InAs", "host": "Si", "guest": "Hf", "share": 0.2, "nitrogen": 0}, "what": "one cell of amorphous Si₀.₈Hf₀.₂O₂", "formula": "Hf7O70Si28", "method": "Quenched from the melt with the learned potential PET-MAD, which also gave the vibrations, and relaxed with its cell in r²SCAN (our DFT code). The gap with vibrations is from one snapshot, so its difference from the gap at rest is noisy. A gap is at Γ. It passes over one filled level for every 20 anions, and up to as many empty ones that are spread over fewer than ten atoms. The optical permittivity is from r²SCAN in VASP.", "check_against_measurements": {"summary": "This method failed its check, against internal photoemission from one group on 12 channels and photoemission from seven groups on silicon. Between channels, a change in the insulator's conduction edge over the channel's valence edge was 0.68 eV off (root mean square), where 0.5 was allowed and predicting no change gives 0.70. A change of insulator was 0.69 eV off for electrons, against 0.64, and 0.87 for holes, against 0.92. Without silica, both were about twice as far off as predicting no change. Against internal photoemission, the conduction edges of insulators other than silica lay 0.5 eV too low on silicon, on average, and 0.5 eV too high on germanium. Barriers for holes were 0.7 eV too high on average, and Al₂O₃'s and HfO₂'s on silicon 0.9 to 2.3 eV too high. Nine of the alloy channels weren't compared, SiGe among them. The channel's gap, which the barrier for electrons subtracts, is unchecked, as are the density, the permittivity and the bonds.", "properties": {}}, "caveats": ["By our own rule, a cell is partly crystallised if its cations' strongest Bragg peak is over half a perfect crystal's. Glassy ones have 0.15 to 0.4 of it, and some lie between.", "The hybrid's gaps of these glasses can miss those of real films by about 2 eV either way. Silica's is 9.9 eV against a measured 8.9 (Afanas'ev and Stesmans, 2000)."], "quench_ps": 13.8, "partly_crystallised": false, "density_g_cm3": 3.326, "optical_permittivity_zz": 2.377, "gap_ev": {"r2scan": 5.745, "hse06": 6.846, "dielectric_dependent_pbe0": 9.33, "dielectric_dependent_pbe0_with_vibrations": 8.99}, "cations": {"Hf": {"anions_around": 5.0, "median_bond_angstrom": 1.976}, "Si": {"anions_around": 4.0, "median_bond_angstrom": 1.619}}, "largest_force_left_ev_angstrom": 0.03, "structure_from_learned_potential": {"lattice_angstrom": [[11.67, 0.0, 0.0], [0.0, 11.67, 0.0], [0.0, 0.0, 11.67]], "sites_fractional": [["Hf", 0.8837, 0.8124, 0.1305], ["O", 0.3497, 0.9106, 0.4691], ["O", 0.3861, 0.2507, 0.8525], ["Si", 0.5841, 0.1317, 0.3166], ["O", 0.4771, 0.0333, 0.0309], ["O", 0.2424, 0.253, 0.6697], ["O", 0.0383, 0.4794, 0.2581], ["O", 0.7079, 0.3226, 0.126], ["O", 0.2099, 0.888, 0.0606], ["O", 0.0665, 0.0592, 0.0206], ["O", 0.5997, 0.5168, 0.1562], ["O", 0.4947, 0.1748, 0.2159], ["O", 0.7668, 0.4871, 0.9915], ["O", 0.558, 0.9978, 0.3222], ["Si", 0.2477, 0.8926, 0.1931], ["Hf", 0.4483, 0.8746, 0.3397], ["Si", 0.493, 0.5879, 0.1003], ["O", 0.4631, 0.2879, 0.6396], ["Hf", 0.6464, 0.4047, 0.651], ["Si", 0.9944, 0.0359, 0.4459], ["O", 0.2813, 0.9441, 0.6823], ["Si", 0.9487, 0.0399, 0.6866], ["Si", 0.3917, 0.9447, 0.5968], ["O", 0.3502, 0.5467, 0.5812], ["O", 0.6339, 0.0814, 0.8491], ["O", 0.8559, 0.1005, 0.7709], ["O", 0.168, 0.2668, 0.9383], ["Si", 0.3125, 0.5648, 0.293], ["O", 0.1218, 0.7159, 0.5414], ["O", 0.1305, 0.9021, 0.8534], ["O", 0.498, 0.8591, 0.6281], ["O", 0.9739, 0.8974, 0.4473], ["Si", 0.5846, 0.7756, 0.5543], ["Si", 0.6359, 0.76, 0.9969], ["O", 0.3474, 0.8022, 0.2257], ["Si", 0.6037, 0.028, 0.9749], ["O", 0.561, 0.1963, 0.4398], ["O", 0.3235, 0.1823, 0.0623], ["O", 0.3753, 0.578, 0.1687], ["Si", 0.9174, 0.522, 0.6958], ["Hf", 0.0747, 0.7449, 0.3748], ["O", 0.8281, 0.9521, 0.2046], ["Hf", 0.1847, 0.2196, 0.513], ["Si", 0.1915, 0.9979, 0.7741], ["Si", 0.9502, 0.5552, 0.1867], ["Si", 0.8368, 0.0846, 0.2431], ["O", 0.1093, 0.3345, 0.4202], ["Si", 0.7592, 0.2149, 0.0572], ["O", 0.9472, 0.3469, 0.0073], ["O", 0.2053, 0.6459, 0.3246], ["Si", 0.3534, 0.3076, 0.7305], ["Si", 0.0996, 0.9289, 0.9864], ["Si", 0.3196, 0.565, 0.7154], ["Si", 0.4542, 0.1951, 0.5295], ["O", 0.9399, 0.0962, 0.333], ["O", 0.5543, 0.4425, 0.5118], ["O", 0.721, 0.1437, 0.2923], ["O", 0.9298, 0.905, 0.6839], ["O", 0.6971, 0.2526, 0.7079], ["O", 0.1364, 0.8778, 0.2742], ["O", 0.7589, 0.7342, 0.0554], ["O", 0.5796, 0.4859, 0.7776], ["O", 0.0372, 0.494, 0.6259], ["O", 0.968, 0.6912, 0.2232], ["O", 0.4218, 0.5795, 0.3805], ["O", 0.0848, 0.069, 0.715], ["O", 0.3263, 0.4375, 0.7667], ["O", 0.1189, 0.2784, 0.2007], ["Si", 0.7385, 0.1665, 0.8067], ["O", 0.7175, 0.7956, 0.5846], ["O", 0.6372, 0.895, 0.9702], ["O", 0.7988, 0.4838, 0.6408], ["O", 0.8202, 0.5087, 0.2078], ["O", 0.1265, 0.0728, 0.4579], ["O", 0.3402, 0.2202, 0.4557], ["O", 0.9883, 0.8508, 0.0129], ["O", 0.9254, 0.6861, 0.4412], ["O", 0.6802, 0.1008, 0.0655], ["O", 0.6146, 0.6891, 0.8789], ["O", 0.7733, 0.2387, 0.9221], ["O", 0.5366, 0.7213, 0.0874], ["O", 0.9525, 0.6647, 0.687], ["O", 0.5639, 0.7856, 0.4179], ["Si", 0.2848, 0.1943, 0.9291], ["Si", 0.0895, 0.6264, 0.6381], ["O", 0.4447, 0.0733, 0.5947], ["O", 0.3307, 0.0122, 0.2122], ["O", 0.4762, 0.5372, 0.9722], ["O", 0.8737, 0.1678, 0.1303], ["Si", 0.9035, 0.4699, 0.9637], ["O", 0.9703, 0.5611, 0.0477], ["Si", 0.4694, 0.5519, 0.5075], ["Si", 0.1323, 0.3817, 0.292], ["Si", 0.5221, 0.588, 0.8514], ["Hf", 0.8841, 0.7882, 0.5669], ["O", 0.263, 0.0736, 0.8647], ["O", 0.2605, 0.4352, 0.2907], ["O", 0.5481, 0.644, 0.5778], ["O", 0.9295, 0.0922, 0.5576], ["Hf", 0.0547, 0.2257, 0.0564], ["O", 0.9253, 0.4899, 0.8295], ["O", 0.4124, 0.6416, 0.7838], ["Si", 0.4085, 0.1007, 0.1336], ["Si", 0.7207, 0.4613, 0.1215], ["O", 0.1932, 0.6203, 0.7294]]}, "structure_after_r2scan": {"lattice_angstrom": [[11.238, 0.08, 0.072], [0.08, 11.953, -0.433], [0.072, -0.433, 11.744]], "sites_fractional": [["Hf", 0.9165, 0.8204, 0.135], ["O", 0.3542, 0.9154, 0.4481], ["O", 0.3846, 0.2635, 0.8477], ["Si", 0.5768, 0.1271, 0.3161], ["O", 0.4689, 0.0142, 0.0427], ["O", 0.2282, 0.2698, 0.6706], ["O", 0.0443, 0.483, 0.2594], ["O", 0.7064, 0.3273, 0.1375], ["O", 0.2128, 0.8867, 0.0407], ["O", 0.0674, 0.0565, 0.0084], ["O", 0.5987, 0.5223, 0.1592], ["O", 0.4789, 0.168, 0.2249], ["O", 0.7669, 0.479, 0.9945], ["O", 0.5577, 0.9941, 0.312], ["Si", 0.231, 0.9012, 0.1767], ["Hf", 0.4581, 0.8649, 0.3211], ["Si", 0.4963, 0.5993, 0.1081], ["O", 0.4575, 0.2937, 0.6399], ["Hf", 0.6469, 0.387, 0.6614], ["Si", 0.9911, 0.0343, 0.4513], ["O", 0.2729, 0.9443, 0.6595], ["Si", 0.9423, 0.0378, 0.69], ["Si", 0.3896, 0.9503, 0.579], ["O", 0.3567, 0.5447, 0.5882], ["O", 0.6216, 0.0673, 0.8612], ["O", 0.8449, 0.0931, 0.7793], ["O", 0.1654, 0.2603, 0.9332], ["Si", 0.3209, 0.561, 0.3027], ["O", 0.0984, 0.7197, 0.5511], ["O", 0.1375, 0.9048, 0.8353], ["O", 0.4978, 0.8671, 0.6104], ["O", 0.9845, 0.8974, 0.449], ["Si", 0.5867, 0.7756, 0.5405], ["Si", 0.6531, 0.762, 0.0148], ["O", 0.3323, 0.8171, 0.2149], ["Si", 0.6007, 0.018, 0.986], ["O", 0.5587, 0.1903, 0.4438], ["O", 0.3331, 0.185, 0.051], ["O", 0.3771, 0.5926, 0.1813], ["Si", 0.9223, 0.5118, 0.6998], ["Hf", 0.0743, 0.7487, 0.3704], ["O", 0.8353, 0.9579, 0.1959], ["Hf", 0.172, 0.2338, 0.5129], ["Si", 0.1927, 0.0017, 0.7631], ["Si", 0.9582, 0.5544, 0.1849], ["Si", 0.8393, 0.087, 0.2432], ["O", 0.1066, 0.3407, 0.4129], ["Si", 0.7511, 0.2134, 0.0683], ["O", 0.9442, 0.3359, 0.9979], ["O", 0.2183, 0.6504, 0.3453], ["Si", 0.344, 0.3203, 0.7336], ["Si", 0.101, 0.9275, 0.9681], ["Si", 0.3237, 0.572, 0.7218], ["Si", 0.4468, 0.1953, 0.5316], ["O", 0.9375, 0.0932, 0.3417], ["O", 0.5675, 0.4398, 0.525], ["O", 0.7172, 0.146, 0.2925], ["O", 0.934, 0.9048, 0.6831], ["O", 0.679, 0.2382, 0.7242], ["O", 0.1038, 0.873, 0.2399], ["O", 0.7796, 0.7391, 0.0725], ["O", 0.5871, 0.4877, 0.7835], ["O", 0.0497, 0.4937, 0.6274], ["O", 0.9854, 0.6872, 0.2168], ["O", 0.4352, 0.5606, 0.3862], ["O", 0.0793, 0.0748, 0.721], ["O", 0.322, 0.4505, 0.7731], ["O", 0.1212, 0.2795, 0.1931], ["Si", 0.7215, 0.1564, 0.8187], ["O", 0.7226, 0.7995, 0.5739], ["O", 0.6501, 0.8914, 0.9852], ["O", 0.8075, 0.4549, 0.6451], ["O", 0.8241, 0.5134, 0.209], ["O", 0.1239, 0.0815, 0.4663], ["O", 0.3324, 0.2226, 0.4569], ["O", 0.989, 0.8495, 0.9937], ["O", 0.9219, 0.6919, 0.4237], ["O", 0.6701, 0.1032, 0.0757], ["O", 0.6301, 0.6862, 0.8964], ["O", 0.757, 0.2313, 0.9345], ["O", 0.5481, 0.7287, 0.1064], ["O", 0.9401, 0.6539, 0.6909], ["O", 0.5666, 0.7752, 0.4042], ["Si", 0.2906, 0.1951, 0.9205], ["Si", 0.0871, 0.6286, 0.6427], ["O", 0.4356, 0.0789, 0.5913], ["O", 0.2941, 0.0274, 0.2005], ["O", 0.4739, 0.5527, 0.978], ["O", 0.8737, 0.1692, 0.1356], ["Si", 0.9083, 0.4587, 0.962], ["O", 0.9832, 0.5446, 0.0474], ["Si", 0.4807, 0.5465, 0.5137], ["Si", 0.1354, 0.3828, 0.2879], ["Si", 0.5304, 0.5931, 0.8608], ["Hf", 0.8943, 0.7816, 0.5692], ["O", 0.2779, 0.0756, 0.8479], ["O", 0.2674, 0.4356, 0.2869], ["O", 0.5536, 0.651, 0.5721], ["O", 0.9158, 0.0842, 0.5645], ["Hf", 0.0522, 0.2207, 0.0506], ["O", 0.9344, 0.4831, 0.8309], ["O", 0.4218, 0.6465, 0.7908], ["Si", 0.393, 0.0988, 0.1334], ["Si", 0.7223, 0.461, 0.125], ["O", 0.195, 0.6353, 0.7315]]}, "run_times": ["r²SCAN and HSE06 on the channel's crystal in our DFT code (8 atoms): 52 s on 16 vCPUs (AMD EPYC).", "melt, quench and vibrations of the glass with PET-MAD, 6 runs (105 atoms): 878 to 936 s each on 4 vCPUs (Intel Xeon).", "r²SCAN relaxation of the glass in our DFT code, 6 runs (105 atoms): 92 to 231 s each on 16 vCPUs (AMD EPYC, Intel Xeon).", "levels of the glass in our DFT code, once with HSE06 and twice with dielectric-dependent PBE0, 6 runs (105 atoms): 227 to 608 s each on 16 vCPUs (AMD EPYC, Intel Xeon).", "melt and quench of the insulator on the channel with PET-MAD, 10 runs (265 atoms): 1,218 to 4,780 s each on 16 vCPUs (AMD EPYC).", "r²SCAN relaxation of the stack in our DFT code, 10 runs (265 atoms): 267 to 689 s each on 16 vCPUs (AMD EPYC, Intel Xeon)."]}